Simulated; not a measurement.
{"material": "amorphous SiO₂/largely crystalline HfO₂ with an oxide layer of Nb, at 3.6×10¹⁴ cations/cm²", "family": "thinner and thicker dipole layers between amorphous silica and largely crystalline hafnia", "design": {"dopant": "Nb", "codopant": null, "share": 50, "cations": 4}, "added_cations_1e14_per_cm2": {"Nb": 3.63}, "method": "Learned potentials made this structure. NEP89 quenched the two films, and PET-MAD relaxed them, and then, with every mass set to 25 u, melted the middle of the stack at 5000 K, held it at 3200 K for 4.5 ps, cooled it to 1400 K in 9 ps and then to 100 K, and relaxed it. r²SCAN at 500 eV (PAW, Γ point, dipole correction) then relaxed it for up to 12 steps, towards 0.12 eV/Å. Atoms tagged 0 stayed where the potentials put them, and those tagged 2 moved as one body. The undoped stacks' and crystalline oxides' values were calculated beforehand in the DFT code, with the same PAW files. A threshold shift is the vacuum step of a blank, which is the same stack with a layer of HfO₂, less this stack's. The blank's layer has as many cations as this one. What HSE06 adds to the blank is taken from a blank with eight. No cell was tested for whether bonds still join the silica to the hafnia.", "check_against_measurements": "At this dose the method failed its check. With La, Al and Y, mean shifts from the blank were 0.165 V off, where predicting no shift gives 0.166, though the three came out in the measured order. From the stack with no layer, which wasn't the check's zero, they were 0.05 V off. The measured values were interpolated or scaled from other doses, and the other elements and quantities are unchecked at this one. No measured shift was compared for Nb.", "limits": "There is no silicon channel, gate metal or fixed charge, and the layer was put at the interface by hand. The potentials have no explicit long-range electrostatics. PET-MAD's energies favour large dipoles more than r²SCAN's do, so it probably exaggerates differences between layers. The slab's free faces can set its gap. The melt's height is fixed by an assumed volume for each oxide, which the added thickness mostly repeats.", "note": "This is one small glass. Its step scatters from glass to glass by 0.6 to 1.2 V, depending on the layer, so only the mean of many is a prediction. A state's shares are as the DFT code divides it among the atoms, and another division would give other shares.", "zero_of_the_shifts": "The blank only adds HfO₂ to HfO₂, which should shift nothing, yet its vacuum step lies 0.21 ± 0.05 V from that of the stack with no layer, for an unknown cause. So the zero of these shifts is unsure by about that much, and those from the blank were mostly more negative than the measured ones.", "threshold_shift_of_all_cells_V": {"mean": -0.245, "standard_error": 0.067, "cells": 128, "mean_from_the_stack_with_no_layer": -0.032}, "r2SCAN": {"vacuum_step_hafnia_less_silica_eV": -0.978, "slab_gap_eV": 3.402, "highest_filled_state_shares": {"O": 0.95, "Si": 0.01, "Hf": 0.03, "Nb": 0.0}, "lowest_empty_state_shares": {"O": 0.3, "Si": 0.01, "Hf": 0.03, "Nb": 0.66}, "threshold_shift_V": -0.351, "largest_force_left_eV_per_angstrom": 0.086, "dopants": {"Nb": {"effective_coordination_number": 4.57, "oxygen_bond_angstrom": 1.912, "share_of_its_oxygens_on_Si": 0.24, "share_of_its_oxygens_on_Hf": 0.59}}, "Si_O_Si_bridges": 44, "oxygens_on_one_Si": 8, "O_O_bonds": 0}, "structure_from_the_learned_potentials": {"cell_angstrom": [10.5, 10.5, 28.0], "elements": "O Si O O Si O O O Si O O O Si Si O O Si O O Si Si Si O O O O O O O Si Si O O Si O Si Si O Si O O O O O O O Si O O Si O Si O Si O Si O O O Si O O O Si O O Si Si O O O O O O Hf O O Hf O Hf O Hf O O Hf O O O O O O Hf O O Hf Hf O O Hf O Hf O O O O O O Hf Hf Hf O Hf O Hf Hf O Hf O O O O Hf O O O Hf Hf O O Hf O O O Hf O O Hf O O O Hf O O O O O O Nb Nb O O O O Nb O Nb O O", "tags": "11101001111001111000000001101101110011010000100011111010011010010000101122212222121121212211212111112211211111222112112211221221122212111222122111111111111111", "positions_angstrom": [[9.098, 9.564, 10.452], [7.8, 9.055, 11.342], [5.969, 6.177, 9.011], [5.727, 4.44, 7.258], [4.175, 8.114, 11.642], [9.86, 3.636, 5.858], [4.069, 10.345, 7.597], [5.386, 7.838, 12.699], [0.618, 1.663, 11.899], [6.88, 3.907, 9.647], [6.354, 7.121, 15.067], [3.89, 1.062, 5.254], [5.192, 7.603, 6.042], [6.11, 1.117, 10.896], [0.871, 4.779, 9.863], [3.207, 5.782, 9.068], [1.615, 6.072, 9.224], [2.062, 2.992, 5.607], [9.553, 6.292, 6.016], [6.739, 4.906, 8.415], [4.602, 10.347, 6.051], [10.162, 10.208, 6.484], [0.714, 2.523, 7.794], [4.682, 3.587, 5.17], [3.867, 2.398, 7.513], [6.588, 10.125, 11.354], [2.071, 1.039, 12.237], [0.279, 1.008, 5.687], [8.913, 2.35, 9.044], [8.476, 8.618, 9.244], [3.622, 2.554, 5.893], [1.428, 7.288, 10.338], [3.578, 1.156, 15.431], [4.347, 10.279, 15.295], [6.201, 0.14, 6.219], [4.479, 6.776, 8.886], [1.447, 7.118, 11.988], [0.394, 1.392, 10.308], [4.22, 1.172, 8.539], [3.147, 0.979, 9.764], [7.399, 4.626, 5.282], [4.439, 8.884, 5.344], [8.222, 4.952, 7.729], [5.248, 6.187, 5.248], [5.668, 1.232, 9.309], [1.017, 6.368, 7.723], [5.783, 4.693, 5.665], [9.318, 7.638, 8.352], [0.524, 5.801, 12.243], [0.179, 4.507, 11.319], [3.558, 9.577, 11.702], [3.36, 0.647, 11.36], [9.914, 1.155, 12.894], [8.778, 4.847, 6.182], [4.753, 1.404, 11.746], [7.301, 9.563, 6.722], [8.658, 9.953, 5.943], [0.805, 3.257, 12.103], [1.08, 8.294, 12.986], [10.303, 7.266, 7.108], [7.391, 2.047, 11.228], [10.142, 0.188, 8.038], [4.367, 7.405, 7.412], [8.136, 3.11, 10.251], [7.586, 9.566, 8.324], [0.325, 8.695, 6.454], [10.347, 1.604, 8.805], [0.586, 2.57, 6.179], [9.113, 4.131, 11.056], [6.732, 8.081, 6.319], [7.487, 7.839, 10.295], [4.422, 7.85, 10.085], [8.76, 9.499, 20.816], [5.261, 6.776, 21.015], [1.762, 8.25, 22.401], [8.585, 7.908, 17.146], [3.503, 1.854, 22.824], [0.008, 0.414, 21.294], [5.254, 4.247, 20.818], [0.008, 5.663, 21.302], [5.022, 4.876, 13.641], [5.263, 8.25, 22.405], [1.823, 2.655, 17.193], [1.82, 0.104, 17.296], [7.009, 0.412, 21.302], [3.453, 8.038, 19.007], [7.007, 1.852, 22.83], [3.521, 2.959, 18.979], [0.011, 9.545, 22.768], [1.759, 6.776, 21.013], [0.147, 10.129, 15.237], [8.798, 4.184, 18.748], [1.758, 1.526, 21.009], [5.193, 10.346, 16.844], [8.755, 2.999, 22.406], [1.754, 9.216, 18.725], [3.617, 0.144, 19.114], [10.493, 5.406, 19.183], [6.893, 1.308, 17.156], [3.452, 6.361, 15.508], [1.755, 2.998, 22.402], [7.014, 9.546, 22.778], [8.714, 5.396, 17.157], [7.574, 1.598, 15.289], [3.51, 7.106, 22.824], [7.298, 2.883, 18.405], [5.215, 5.338, 17.244], [5.306, 3.943, 18.645], [0.219, 1.338, 17.446], [1.353, 8.603, 14.974], [0.007, 1.851, 22.826], [3.509, 5.663, 21.3], [8.76, 6.776, 21.014], [3.441, 1.496, 17.452], [1.738, 4.046, 18.693], [8.758, 1.529, 21.012], [10.393, 6.693, 17.261], [3.519, 5.439, 19.127], [3.513, 9.548, 22.776], [0.012, 7.104, 22.829], [10.361, 2.891, 18.699], [8.729, 9.309, 18.644], [5.266, 9.497, 20.82], [5.259, 1.525, 21.016], [7.0, 5.388, 19.16], [8.762, 8.25, 22.402], [7.008, 5.661, 21.303], [3.39, 9.032, 14.953], [10.493, 8.151, 18.733], [3.508, 0.412, 21.299], [6.998, 4.294, 22.779], [1.765, 9.497, 20.815], [1.748, 5.508, 17.336], [5.255, 3.0, 22.404], [8.83, 0.413, 17.322], [0.05, 0.123, 19.191], [5.217, 9.223, 18.708], [8.749, 4.249, 20.821], [7.013, 7.102, 22.83], [1.755, 4.247, 20.819], [6.945, 6.694, 17.496], [0.001, 4.294, 22.775], [3.504, 4.297, 22.776], [1.96, 7.972, 17.043], [0.184, 7.095, 15.389], [5.138, 7.763, 17.269], [6.961, 8.103, 18.983], [6.88, 8.741, 14.202], [3.467, 6.634, 17.529], [6.86, 0.133, 18.99], [8.129, 8.512, 12.794], [5.602, 10.12, 14.254], [3.135, 6.948, 12.311], [9.272, 0.882, 14.721], [8.105, 9.642, 15.112], [4.637, 6.458, 14.104], [10.114, 2.177, 15.672], [5.224, 2.472, 17.208]]}, "structure_after_r2SCAN": {"cell_angstrom": [10.5, 10.5, 28.0], "elements": "O Si O O Si O O O Si O O O Si Si O O Si O O Si Si Si O O O O O O O Si Si O O Si O Si Si O Si O O O O O O O Si O O Si O Si O Si O Si O O O Si O O O Si O O Si Si O O O O O O Hf O O Hf O Hf O Hf O O Hf O O O O O O Hf O O Hf Hf O O Hf O Hf O O O O O O Hf Hf Hf O Hf O Hf Hf O Hf O O O O Hf O O O Hf Hf O O Hf O O O Hf O O Hf O O O Hf O O O O O O Nb Nb O O O O Nb O Nb O O", "tags": "11101001111001111000000001101101110011010000100011111010011010010000101122212222121121212211212111112211211111222112112211221221122212111222122111111111111111", "positions_angstrom": [[9.098, 9.56, 10.455], [7.797, 9.051, 11.338], [5.971, 6.179, 9.006], [5.727, 4.44, 7.258], [4.128, 8.139, 11.614], [9.86, 3.636, 5.858], [4.069, 10.345, 7.597], [5.331, 7.854, 12.67], [0.613, 1.714, 11.882], [6.88, 3.912, 9.648], [6.246, 7.206, 15.048], [3.89, 1.062, 5.254], [5.192, 7.603, 6.042], [6.095, 1.123, 10.897], [0.858, 4.8, 9.852], [3.207, 5.784, 9.076], [1.616, 6.083, 9.219], [2.062, 2.992, 5.607], [9.553, 6.292, 6.016], [6.739, 4.906, 8.415], [4.602, 10.347, 6.051], [10.162, 10.208, 6.484], [0.714, 2.523, 7.794], [4.682, 3.587, 5.17], [3.867, 2.398, 7.513], [6.59, 10.132, 11.355], [2.053, 1.061, 12.235], [0.279, 1.008, 5.687], [8.905, 2.336, 9.052], [8.477, 8.62, 9.244], [3.622, 2.554, 5.893], [1.408, 7.326, 10.29], [3.454, 1.325, 15.253], [4.196, 10.427, 15.156], [6.201, 0.14, 6.219], [4.479, 6.776, 8.886], [1.389, 7.185, 11.939], [0.415, 1.415, 10.293], [4.22, 1.172, 8.539], [3.136, 1.004, 9.751], [7.399, 4.626, 5.282], [4.439, 8.884, 5.344], [8.222, 4.952, 7.729], [5.248, 6.187, 5.248], [5.667, 1.231, 9.305], [1.017, 6.368, 7.723], [5.783, 4.693, 5.665], [9.318, 7.638, 8.352], [0.48, 5.863, 12.205], [0.171, 4.54, 11.311], [3.527, 9.605, 11.658], [3.337, 0.68, 11.348], [9.848, 1.251, 12.805], [8.778, 4.847, 6.182], [4.739, 1.419, 11.74], [7.301, 9.563, 6.722], [8.658, 9.953, 5.943], [0.846, 3.306, 12.075], [0.999, 8.408, 12.864], [10.303, 7.266, 7.108], [7.367, 2.06, 11.233], [10.142, 0.188, 8.038], [4.367, 7.405, 7.412], [8.131, 3.109, 10.255], [7.586, 9.566, 8.324], [0.325, 8.695, 6.454], [10.347, 1.604, 8.805], [0.586, 2.57, 6.179], [9.113, 4.127, 11.057], [6.732, 8.081, 6.319], [7.482, 7.84, 10.284], [4.42, 7.864, 10.07], [8.556, 9.702, 20.654], [5.057, 6.98, 20.853], [1.558, 8.454, 22.239], [8.381, 8.101, 17.01], [3.299, 2.058, 22.663], [-0.197, 0.617, 21.133], [5.05, 4.45, 20.656], [-0.196, 5.866, 21.14], [4.889, 4.891, 13.636], [5.059, 8.453, 22.243], [1.624, 2.836, 17.019], [1.645, 0.286, 17.126], [6.805, 0.616, 21.14], [3.249, 8.237, 18.88], [6.802, 2.055, 22.668], [3.321, 3.168, 18.798], [-0.193, 9.749, 22.606], [1.555, 6.979, 20.851], [-0.028, 10.326, 15.154], [8.598, 4.374, 18.597], [1.553, 1.73, 20.847], [5.027, 10.508, 16.695], [8.551, 3.202, 22.244], [1.56, 9.42, 18.575], [3.424, 0.351, 18.951], [10.283, 5.607, 19.021], [6.697, 1.487, 17.002], [3.251, 6.499, 15.381], [1.551, 3.201, 22.24], [6.81, 9.749, 22.616], [8.514, 5.581, 17.003], [7.358, 1.752, 15.115], [3.306, 7.309, 22.663], [7.116, 3.072, 18.226], [5.028, 5.505, 17.084], [5.128, 4.123, 18.48], [0.035, 1.519, 17.268], [1.178, 8.798, 14.853], [-0.197, 2.054, 22.664], [3.304, 5.866, 21.138], [8.556, 6.98, 20.852], [3.248, 1.694, 17.275], [1.525, 4.228, 18.524], [8.554, 1.732, 20.85], [10.178, 6.88, 17.121], [3.317, 5.648, 18.963], [3.309, 9.752, 22.614], [-0.192, 7.307, 22.667], [10.157, 3.086, 18.508], [8.524, 9.5, 18.49], [5.062, 9.7, 20.658], [5.055, 1.728, 20.854], [6.799, 5.571, 19.005], [8.558, 8.453, 22.24], [6.804, 5.865, 21.141], [3.209, 9.197, 14.864], [10.302, 8.356, 18.573], [3.304, 0.616, 21.137], [6.794, 4.498, 22.617], [1.561, 9.701, 20.653], [1.534, 5.685, 17.181], [5.051, 3.204, 22.242], [8.629, 0.592, 17.144], [-0.147, 0.328, 19.019], [5.014, 9.408, 18.565], [8.545, 4.452, 20.659], [6.808, 7.306, 22.668], [1.551, 4.45, 20.657], [6.743, 6.875, 17.349], [-0.204, 4.498, 22.613], [3.3, 4.501, 22.614], [1.778, 8.153, 16.908], [-0.006, 7.308, 15.26], [4.918, 7.94, 17.134], [6.756, 8.299, 18.831], [6.751, 8.816, 14.132], [3.255, 6.831, 17.39], [6.669, 0.331, 18.836], [8.068, 8.494, 12.792], [5.447, 10.176, 14.131], [3.069, 7.001, 12.278], [9.071, 1.054, 14.602], [7.946, 9.808, 14.98], [4.54, 6.487, 14.076], [9.877, 2.382, 15.529], [5.038, 2.65, 17.056]]}, "run_times": ["melt and quench of 2 cells with the learned potential PET-MAD, 64 runs (158 atoms): 1,985 to 5,702 s each on 4 vCPUs (AMD EPYC, Intel Xeon).", "r²SCAN relaxation, 128 runs (158 atoms): 85 to 743 s each on 16 vCPUs (AMD EPYC, Intel Xeon).", "HSE06 single point, 4 runs (158 atoms): 402 to 542 s each on 16 vCPUs (AMD EPYC)."]}